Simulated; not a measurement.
{"formula": "KBH4", "space_group": "P4_2/nmc", "property": "band gap under pressure", "method": {"name": "r²SCAN, from cells of slightly less and more volume with the shape and atoms relaxed, at 0 K", "program": "dft", "known_error": "In our tests of r²SCAN on nine mostly stiff crystals without moments, the gap's dE/d ln V was on average 1.0 eV from the measured one and its dE/dP 7 meV per GPa, though a soft crystal's error per GPa can be many times that."}, "notes": ["The remaining notes are on the crystal's structure and ground state.", "The gap in r²SCAN is typically 20 to 30% too narrow, by our tests."], "caution": "Some of these results are doubtful; see the notes after them.", "values": {"gap_slope_with_pressure_meV_per_GPa": -84.9, "gap_slope_with_log_volume_eV": 1.41, "least_direct_gap_slope_with_log_volume_eV": 0.97, "hydrostatic_bulk_modulus_GPa": 16.6}, "structure": {"origin_choice": 2, "cell": {"a": 4.676, "c": 6.555}, "sites": [["K", "2a", 0.75, 0.25, 0.75], ["B", "2b", 0.75, 0.25, 0.25], ["H", "8g", 0.25, 0.5362, 0.6423]], "relaxed_in": "r²SCAN", "starting_structure": "a measured one, of the deuterated compound, from the Crystallography Open Database"}, "ground_state": {"method": "r²SCAN", "program": "dft", "energy_above_hull_meV_per_atom": 0, "band_gap_eV": 6.54, "magnetic_order": "none"}, "notes_on_the_results": {"notes": ["With 2% less and more volume (steps of 0.02 in ln V), and the shape and atoms relaxed, the pressure changes by +0.35 and −0.32 GPa, which is a bulk modulus of 16.6 GPa. Each 1% of volume changes a by 0.34% and c by 0.33%.", "The r²SCAN gap changes by −30 meV when squeezed and by +26 meV when stretched, so dE/d ln V is 1.41 eV and dE/dP is −84.9 meV per GPa.", "The least direct gap changes by −21 meV when squeezed and by +18 meV when stretched, so its dE/d ln V is 0.97 eV and its dE/dP is −58.7 meV per GPa.", "A slope of under 1 eV in the volume is within the method's error, so even its sign is unsure."]}, "run_times": {"this_property": ["r²SCAN relaxation in a fixed cell, 5 runs (12 atoms, 256 k-points): from 5 s to 7 s (both of those: 3 steps) on 16 vCPUs (AMD EPYC), summing to 27 s.", "r²SCAN single point with band energies, 3 runs (12 atoms, 64 k-points): from 6 s to 8 s (both of those: bands at 43 k-points) on 4 vCPUs (AMD EPYC), summing to 21 s.", "Together these used 8.6 vCPU-minutes."]}}